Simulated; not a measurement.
{"formula": "Hg3PaSe2Br6", "space_group": "C2/m", "property": "Bader charges", "method": {"name": "r²SCAN+rVV10, with Bader's analysis of the density", "program": "our DFT code", "known_error": "In our tests on over 100 crystals, our DFT code's and VASP's mean charges of an element differed by 0.01 e in the median, and by about 0.3 e at most, in perchlorates, where our DFT code's match a calculation with all the electrons."}, "notes": ["Sites are numbered by element in the order of the structure's list, and are given only where an element's atoms differ by 0.05 e or more.", "A Bader charge is not an oxidation state: in a salt it's usually smaller, and in an alloy it also counts how the atoms share the space.", "Our own script averages the atoms' charges, and gives any maximum of the density on a bond between two like atoms of a non-metal or metalloid to those atoms.", "The values leave out spin–orbit coupling.", "The remaining notes are on the crystal's structure and ground state.", "Few compounds of Pa have been made, so a missing competing phase is likelier than usual.", "r²SCAN+rVV10 can choose the wrong magnetic order, or give one to a crystal that really has none."], "caution": "The crystal's structure or ground state is in some doubt; see the notes after the results.", "structure": {"cell": {"a": 17.03, "b": 7.53, "c": 6.859, "beta": 114.5}, "sites": [["Hg", "2a", 0, 0, 0], ["Hg", "4e", 0.25, 0.25, 0], ["Pa", "2d", 0, 0.5, 0.5], ["Se", "4i", 0.1828, 0, 0.1179], ["Br", "4i", 0.4124, 0, 0.0648], ["Br", "8j", 0.107, 0.2466, 0.4702]], "relaxed_in": "r²SCAN+rVV10", "starting_structure": "a calculated one from the Alexandria database"}, "values": {"mean_charges_e": {"Hg": 0.41, "Pa": 2.41, "Se": -0.25, "Br": -0.52}, "charges_of_unlike_sites_e": {"Hg1": 0.32, "Hg2": 0.46}, "mean_basin_volumes_Å3": {"Hg": 29.2, "Pa": 18.9, "Se": 32.1, "Br": 36.7}}, "ground_state": {"method": "r²SCAN+rVV10", "program": "our DFT code", "energy_above_hull_meV_per_atom": 75, "magnetic_order": "antiferromagnetic", "kind_of_order_is_decided_in_this_method": false}, "notes_on_the_results": {"notes": ["The basins leave out 2% of the cell, where the density is under 0.001 electrons per bohr³.", "The remaining notes are on the crystal's structure and ground state.", "Started from a learned potential's guess instead, DFT relaxes the crystal into another form, with space group C2/m and 31.53 Å³ per atom, which is 17 meV per atom lower, and which the energy above the hull doesn't count.", "The ground state's band edges weren't searched for again with spin–orbit coupling, so its gap with that may be too wide.", "In r²SCAN+rVV10, a gap as narrow as this crystal's is often half the real one, or less."]}, "run_times": {"this_property": ["Our DFT code, r²SCAN+rVV10 single point with Bader charges (24 atoms, 120 k-points, spin-polarised): 3.8 min on 16 vCPUs (Intel Xeon)."]}}